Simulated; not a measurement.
{"formula": "NaAuNpSe3", "space_group": "Cmcm", "property": "refractive index and optical absorption", "method": {"name": "r²SCAN+rVV10 by independent particles, moved to HSE06's gap, without excitons, local fields, phonons or spin–orbit coupling", "program": "dft", "known_error": "We have no test on magnets, and in our tests on 54 other crystals with direct gaps over 1.2 eV, it missed the refractive index measured below the gap by 3% on average."}, "notes": ["In a magnet one shift for all transitions is crude, and those within an ion's own shell, which colour many such crystals, are missing. With Np, spin–orbit coupling could lower the edge by anything from almost nothing to about 1.2 eV, and no value from this spectrum is corrected for that. If p, d or f levels of Au and Np form a band edge, spin–orbit coupling mixes them, which can brighten a weak or forbidden transition, though not one that parity forbids, and can shrink the spread between polarisations. r²SCAN+rVV10 misplaces the f levels of Np, so the transitions from or to them are unreliable.", "Spin–orbit coupling, which is left out, splits a partly filled f shell, and may change the gap and this spectrum markedly.", "The onsets share the error of HSE06's gap. We have no test on such magnets, and in our tests on four magnetic dioxides of actinides HSE06 missed the measured gap by 0.3 eV on average.", "Coordinates of k are in the reciprocal axes of the conventional cell.", "The remaining notes are on the crystal's structure and ground state.", "A partly filled 5f shell has several states in r²SCAN, and a calculation can end in one that is up to 0.1 eV per atom above the lowest, with another gap and another ranking of the magnetic orders.", "The ground state's moments on neptunium are the spins alone, without the orbital moments that spin–orbit coupling brings. The real moments on neptunium, and their order, may be quite different, or they may vanish.", "r²SCAN puts the filled 5f levels of neptunium too high and the empty ones too low, so the real gap may be much wider than r²SCAN's.", "r²SCAN+rVV10 can choose the wrong magnetic order, or give one to a crystal that really has none."], "caution": "The crystal's structure or ground state is in some doubt; see the notes after the results.", "structure": {"cell": {"a": 4.099, "b": 13.528, "c": 10.641}, "sites": [["Na", "4c", 0, 0.2404, 0.25], ["Au", "4c", 0, 0.5365, 0.25], ["Np", "4a", 0, 0, 0], ["Se", "4c", 0, 0.9126, 0.25], ["Se", "8f", 0, 0.3587, 0.5516]], "relaxed_in": "r²SCAN+rVV10", "starting_structure": "a calculated one from the Open Quantum Materials Database"}, "values": {"refractive_index_at_long_wavelengths": 2.85, "electronic_permittivity": 8.13, "refractive_index_at_589_nm": 3.08, "refractive_index_at_589_nm_by_polarisation": {"along a": 3.04, "along b": 2.89, "along c": 3.3}, "birefringence_at_long_wavelengths": 0.325, "birefringence_at_589_nm": 0.415, "abbe_number": null, "onset_of_direct_absorption_at_1_per_μm_eV": 1.69, "onset_above_band_gap_eV": 0.47, "onset_of_direct_absorption_at_10_per_μm_eV": 1.95, "direct_absorption_at_589_nm_per_μm": 13, "efficiency_of_an_ideal_solar_cell_0.5_μm_thick_by_direct_absorption_percent": 19.8}, "ground_state": {"method": "r²SCAN+rVV10", "program": "dft", "energy_above_hull_meV_per_atom": null, "magnetic_order": "ferromagnetic", "kind_of_order_is_decided_in_this_method": false}, "notes_on_the_results": {"notes": ["Every transition is moved up by 0.75 eV, which makes the least direct gap 1.54 eV, as in HSE06. The band gap in HSE06 is 1.23 eV, and without a phonon or the flip of a spin nothing is absorbed between the two.", "The transition across r²SCAN+rVV10's least direct gap, at the zone-boundary point k = (0.5, 0.5, 0), is forbidden or nearly so: its Kane energy 2|p|²/m is under 0.01 eV. The first transition at that point whose mean Kane energy is 1 eV or more lies 2.07 eV higher.", "Some polarisation reaches 1 per μm at 1.63 eV, and at 1.82 eV all of them do, a spread of 0.19 eV. By axis, it is first reached at 1.63 eV along a, 1.82 eV along b and 1.75 eV along c.", "Up to 9 eV, the mean ε₂, smoothed by 0.1 eV, has peaks of 7.8 at 4.1 eV, 9.0 at 5.3 eV and 6.8 at 8.2 eV.", "Light of 589 nm lies above the direct gap, so the index there is the real part of a complex one, which we haven't tested and which can change fast with the wavelength. The mean index doesn't rise from 656 nm to 486, where it is 3.47 and 3.16, so it has no Abbe number.", "Sunlight (AM1.5G) offers 38.6 mA/cm² above the band gap of 1.23 eV, of which a film 500 nm thick on a mirror, with no reflection at its front, absorbs 23.4 by direct transitions. With only the radiative loss of a perfect absorber with that gap, a film's efficiency would be 19.8%.", "The remaining notes are on the crystal's structure and ground state.", "The magnetic order is undecided, since the states that were compared may fill their orbitals differently.", "Two rougher runs on one structure, from the same starting spins, ended 30 meV per atom apart, probably in different states of the electrons, so the differences between the crystal's magnetic orders are in doubt."]}, "run_times": {"this_property": ["HSE06 single point with band energies, 2 runs (12 atoms, 24 k-points, bands at 6 k-points, spin-polarised): 11 to 16 min each on 16 vCPUs (Intel Xeon).", "PBEsol+U single point, 2 runs (12 atoms, 12 k-points, spin-polarised): 19 to 68 s each on 4 vCPUs (Intel Xeon).", "PBEsol+U search for the lowest filling of the orbitals (12 atoms, 12 k-points, spin-polarised, light settings): 48 s on 4 vCPUs (Intel Xeon).", "r²SCAN+rVV10 single point with independent-particle optics, 2 runs (12 atoms, 144 k-points, spin-polarised): 6.8 min (1 k-point for the optics, 43 empty bands) and 19 min (79 empty bands, k·p interpolation between the k-points) on 16 vCPUs (Intel Xeon).", "Together these used 14 vCPU-hours."]}}